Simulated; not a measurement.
{"formula": "C9H13Cl2NO2", "space_group": "P2_1", "property": "effective masses", "method": {"name": "r²SCAN+rVV10 without spin–orbit coupling or phonons, as the bare bands' conductivity masses, averaged over each edge's carriers at 300 K", "program": "The DFT code and BoltzTraP2 26.3.1"}, "notes": ["A carrier's mass is the harmonic mean over directions.", "The distance to the next band is the least at one k-point, among the states within 0.1 eV of the edge.", "A density-of-states mass gives the effective density of states at 300 K, and can lie under the conductivity mass where a band isn't parabolic.", "Values are capped at 50 mₑ. A heavier mass is only rough, and the interpolation's noise can make it far too light.", "Coordinates of k are in the reciprocal axes of the conventional cell.", "The remaining notes are on the crystal's structure and ground state.", "In a crystal of molecules, the gap in r²SCAN+rVV10 was typically 35 to 45% narrower than by G₀W₀ in our tests."], "structure": {"cell": {"a": 5.832, "b": 10.449, "c": 8.443, "beta": 100.44}, "sites": [["C", "2a", 0.0626, 0, 0.1933], ["C", "2a", 0.1076, 0.8377, 0.4777], ["C", "2a", 0.1205, 0.3981, 0.7947], ["C", "2a", 0.1324, 0.3711, 0.6188], ["C", "2a", 0.297, 0.9576, 0.2891], ["C", "2a", 0.3372, 0.0008, 0.7444], ["C", "2a", 0.3841, 0.0192, 0.5698], ["C", "2a", 0.3873, 0.8655, 0.8209], ["C", "2a", 0.3978, 0.3021, 0.2139], ["H", "2a", 0.0125, 0.0917, 0.2406], ["H", "2a", 0.0734, 0.3105, 0.8525], ["H", "2a", 0.0796, 0.0153, 0.0681], ["H", "2a", 0.0974, 0.8252, 0.604], ["H", "2a", 0.1721, 0.7482, 0.435], ["H", "2a", 0.1986, 0.4556, 0.5649], ["H", "2a", 0.2516, 0.292, 0.6083], ["H", "2a", 0.2912, 0.4278, 0.86], ["H", "2a", 0.26, 0.3704, 0.224], ["H", "2a", 0.3364, 0.2319, 0.1206], ["H", "2a", 0.3483, 0.8663, 0.2421], ["H", "2a", 0.4342, 0.0273, 0.2855], ["H", "2a", 0.4441, 0.2522, 0.3298], ["O", "2a", 0.2578, 0.8194, 0.9019], ["O", "2a", 0.4886, 0.6068, 0.458], ["N", "2a", 0.2777, 0.9371, 0.458], ["Cl", "2a", 0.0453, 0.0493, 0.7454], ["Cl", "2a", 0.4704, 0.6021, 0.1222]], "relaxed_in": "r²SCAN+rVV10", "starting_structure": "a measured one from the Crystallography Open Database"}, "values": {"electron_mass_mₑ": 5.4, "electron_masses_by_direction_mₑ": {"along b": 2.5, "along a": 7.0, "normal to the ab plane": "over 50"}, "electron_density_of_states_mass_mₑ": 6.9, "effective_density_of_conduction_states_at_300_K_per_cm3": 4.6e+20, "conduction_bottom_at": "zone-boundary point k = (0.5, 0, 0)", "distance_to_the_next_conduction_band_eV": 0.01, "hole_mass_mₑ": 16, "hole_masses_by_direction_mₑ": {"along b": 6.9, "at 4° from the normal to the ab plane": 38, "at 4° from a": "over 50"}, "hole_density_of_states_mass_mₑ": 15, "effective_density_of_valence_states_at_300_K_per_cm3": 1.4e+21, "valence_top_at": "zone-boundary point k = (0.5, 0, −0.5)", "distance_to_the_next_valence_band_eV": 0.0}, "ground_state": {"method": "r²SCAN+rVV10", "program": "dft", "energy_above_hull_meV_per_atom": 234, "magnetic_order": "none"}, "notes_on_the_results": {"notes": ["The conduction band comes within 0.02 eV of its bottom at the zone-boundary point k = (0.5, 0, −0.5) too.", "Electrons, whose edge lies at the zone-boundary point k = (0.5, 0, 0): 2.50 mₑ along b, 7.01 along a and 130 normal to the ab plane, with a harmonic mean of 5.44. Their band comes within 0.02 eV of that edge at the zone-boundary point k = (0.5, 0, −0.5), where the gap counts as direct. Their density-of-states mass, with all bands and valleys, is 6.94 mₑ. At the edge's own wavevector, the next band lies 0.16 eV higher. Among the states within 0.1 eV of the edge, that vertical distance falls to about 0.01 eV.", "Holes, whose edge lies at the zone-boundary point k = (0.5, 0, −0.5): 6.94 mₑ along b, 37.9 at 4° from the normal to the ab plane and 82 at 4° from a, with a harmonic mean of 16.4. Their density-of-states mass, with all bands and valleys, is 14.6 mₑ. At the edge's own wavevector, the next band lies 0.15 eV lower. Among the states within 0.1 eV of the edge, that vertical distance falls to zero."], "on_the_method": {"known_error": "We have no test on crystals of molecules or on bands as narrow as its electrons' and holes', whose masses depend strongly on the functional, and whose real carriers often hop as small polarons."}}, "run_times": {"this_property": ["r²SCAN+rVV10 single point with band energies, 6 runs (54 atoms, 20 k-points): from 8 s (bands at 2 k-points) to 74 s (bands at 320 k-points) on 16 vCPUs (AMD EPYC), summing to 4.3 min.", "BoltzTraP2, band interpolation and Boltzmann transport (54 atoms, 6 bands, 383 irreducible k-points): 5 s on 4 vCPUs (AMD EPYC).", "Together these used 70 vCPU-minutes."]}}